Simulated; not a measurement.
{"formula": "MnAu4Zn7", "space_group": "P-1", "property": "Bader charges", "method": {"name": "r²SCAN, with Bader's analysis of the density", "program": "our DFT code", "known_error": "In our tests on over 100 crystals, our DFT code's and VASP's mean charges of an element differed by 0.01 e in the median, and by about 0.3 e at most, in perchlorates, where our DFT code's match a calculation with all the electrons."}, "notes": ["Sites are numbered by element in the order of the structure's list, and are given only where an element's atoms differ by 0.05 e or more.", "A Bader charge is not an oxidation state: in a salt it's usually smaller, and in an alloy it also counts how the atoms share the space.", "Our own script averages the atoms' charges, and gives any maximum of the density on a bond between two like atoms of a non-metal or metalloid to those atoms.", "Electrons between the atoms, as in an electride, count as an atom's unless the density has a maximum there.", "The values leave out spin–orbit coupling.", "The remaining notes are on the crystal's structure and ground state.", "r²SCAN can give a metal moments that are too large, or that the real one lacks, and can choose the wrong order."], "values": {"mean_charges_e": {"Mn": 0.61, "Au": -0.71, "Zn": 0.32}, "charges_of_unlike_sites_e": {"Au1": -0.66, "Au2": -0.77, "Zn1": 0.23, "Zn2": 0.41, "Zn3": 0.43, "Zn4": 0.16}, "mean_basin_volumes_Å3": {"Mn": 12.8, "Au": 20.3, "Zn": 12.8}}, "structure": {"cell": {"a": 5.015, "b": 5.45, "c": 6.912, "alpha": 85.43, "beta": 77.37, "gamma": 86.63}, "sites": [["Mn", "1a", 0, 0, 0], ["Au", "2i", 0.2213, 0.5293, 0.3135], ["Au", "2i", 0.2863, 0.7827, 0.6708], ["Zn", "1c", 0, 0.5, 0], ["Zn", "2i", 0.2136, 0.0215, 0.33], ["Zn", "2i", 0.2897, 0.2755, 0.6633], ["Zn", "2i", 0.4855, 0.2384, 0.0032]], "relaxed_in": "r²SCAN", "starting_structure": "a calculated one from the Alexandria database"}, "ground_state": {"method": "r²SCAN", "program": "our DFT code", "energy_above_hull_meV_per_atom": 41, "magnetic_order": "antiferromagnetic"}, "run_times": {"this_property": ["Our DFT code, r²SCAN single point with Bader charges (24 atoms, 280 k-points, spin-polarised): 2.5 min on 16 vCPUs (AMD EPYC)."]}}